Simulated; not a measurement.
{"formula": "LaNi2Rh", "space_group": "R-3m", "property": "electric field gradients and quadrupole couplings", "method": {"name": "r²SCAN", "program": "our DFT code", "known_error": "In our tests on 74 crystals, none a known magnet or with a U, 83 quadrupole couplings lay typically 10% from the measured ones, but small ones can be far off, and in four salts with nearly degenerate d orbitals Fe's Mössbauer splittings were mostly 1.6 to 3 times too large."}, "notes": ["The gradients are for atoms at rest. Vzz is the tensor's principal value of largest size. A coupling is the size of eQVzz/h, for the isotope's tabulated quadrupole moment Q (Stone, IAEA, INDC(NDS)-0833, 2021). A site's number counts its element's sites in the structure's order.", "The gradient at Ni is less sure than the known error says. In our repeats of gradients over 0.3 × 10²¹ V/m² that passed our other checks, our DFT code's and VASP's sizes differed by over a quarter at 17 of 48 sites of Ni and 12 of 44 of Ir, against 4% of all others.", "The gradients are those of the magnetic state, whose order, uneven filling of the orbitals or slight distortion can give a site a gradient or an asymmetry that the structure's symmetry forbids. Where it makes a site's atoms differ, the largest is given. An NQR line leaves out the hyperfine field of that order, which would split it.", "The remaining notes are on the crystal's structure and ground state.", "r²SCAN can give a metal moments that are too large, or that the real one lacks, and can choose the wrong order."], "caution": "Some of these results are doubtful; see the notes after them.", "values": {"sites": {"La1": {"Vzz_1e21_V_per_m2": 7.68, "asymmetry": 0.0, "Vzz_axis": "along c", "isotope": "139La", "quadrupole_coupling_size_MHz": 38.3, "highest_NQR_line_MHz": 8.2}, "La2": {"Vzz_1e21_V_per_m2": 0.15, "asymmetry": 0.0, "Vzz_axis": "along c", "isotope": "139La", "quadrupole_coupling_size_MHz": 0.758, "highest_NQR_line_MHz": 0.163}, "Ni": {"Vzz_1e21_V_per_m2": 3.13, "asymmetry": 0.57, "isotope": "61Ni", "quadrupole_coupling_size_MHz": 12.3, "highest_NQR_line_MHz": 6.46}, "Rh1": {"Vzz_1e21_V_per_m2": -14.3, "asymmetry": 0.0}, "Rh2": {"Vzz_1e21_V_per_m2": -5.12, "asymmetry": 0.0}}}, "structure": {"cell": {"a": 5.063, "c": 26.13}, "sites": [["La", "3a", 0, 0, 0], ["La", "6c", 0, 0, 0.1379], ["Ni", "18h", 0.1668, 0.8332, 0.2523], ["Rh", "3b", 0, 0, 0.5], ["Rh", "6c", 0, 0, 0.3315]], "relaxed_in": "r²SCAN", "starting_structure": "a calculated one from the Open Quantum Materials Database"}, "ground_state": {"method": "r²SCAN", "program": "our DFT code", "energy_above_hull_meV_per_atom": 81, "magnetic_order": "ferromagnetic", "kind_of_order_is_decided_in_this_method": false}, "notes_on_the_results": {"notes": ["At La2, a coarser mesh of k-points changes the gradient by 6%.", "At Ni, Rh1 and Rh2, a coarser mesh of k-points may change the gradient by up to a quarter, or by 0.04 × 10²¹ V/m² where it is small.", "The remaining notes are on the crystal's structure and ground state.", "The magnetic order is undecided, since the lowest states are too close to rank with confidence.", "The ground state leaves out spin–orbit coupling, which is strong on Rh, and can change or remove the moments, and with them the order and any gap."]}, "run_times": {"this_property": ["Our DFT code, r²SCAN single point with electric field gradients, 2 runs (12 atoms, spin-polarised): 49 s (500 k-points) and 60 s (1,323 k-points) on 16 vCPUs."]}}